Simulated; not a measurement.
{"formula": "Th3Si2", "space_group": "P4/mbm", "property": "relaxed structure and ground state", "method": {"name": "HSEsol", "program": "dft", "in_general": "The crystal is relaxed with density functional theory in a plane-wave PAW code, using HSEsol, a hybrid of PBEsol with a quarter of exact exchange at short range, with spin. DFT starts from a learned potential's guess (PET-MAD or PET-OMat) where that lies near the starting structure, and from the starting structure too where the guess goes far. A few collinear magnetic orders are tried wherever a moment survives, and the relaxation keeps the starting symmetry unless such an order lowers it. All this is at 0 K, for perfectly ordered crystals, without zero-point energy, spin–orbit coupling, a Hubbard U or long-range dispersion forces. Here r²SCAN relaxes each crystal first and searches its magnetic orders. HSEsol then relaxes it again on a coarser k-mesh, and its energy is corrected to the usual mesh by the change that r²SCAN shows between the two. In HSE06, where we tested it, that leaves an error of about 2 meV per atom in an insulator, and up to 20 in a metal. Where both functionals give a crystal no moments and a gap of over 0.15 eV, and r²SCAN shows that the coarser mesh displaces its structure, that is corrected in the same way.", "caveats": ["HSEsol keeps HSE06's screening length, which HSE06's authors chose partly by its agreement with 13 solids' measured band gaps."]}, "notes": ["Thorium has no stable isotope, so this crystal is radioactive.", "HSEsol began from r²SCAN's result, and ran on a coarser k-mesh. Its energy is corrected to the usual mesh by the change that r²SCAN shows between the two, which in a metal leaves it uncertain by 5 to 20 meV per atom."], "structure": {"cell": {"a": 7.813, "c": 4.111}, "sites": [["Th", "2a", 0, 0, 0], ["Th", "4h", 0.1801, 0.6801, 0.5], ["Si", "4g", 0.3871, 0.8871, 0]], "relaxed_in": "HSEsol", "starting_structure": "a calculated one from the Materials Project", "before_relaxation": {"space_group": "P4/mbm", "cell": {"a": 7.867, "c": 4.156}, "sites": [["Th", "2a", 0, 0, 0], ["Th", "4h", 0.1811, 0.6811, 0.5], ["Si", "4g", 0.3875, 0.8875, 0]]}}, "values": {"volume_Å3_per_atom": 25.1, "density_g_per_cm3": 9.95, "formation_energy_eV_per_atom": -0.777, "band_gap_eV": 0.0, "magnetic_order": "none"}, "notes_on_the_results": {"notes": ["Relaxed Th₃Si₂: space group P4/mbm, 10 atoms in the primitive cell, 25.10 Å³ per atom, 9.95 g/cm³", "Neighbours: Th1 has 4 Si at 3.15 Å and 8 Th at 3.53 Å. Th2 has 6 Si (2 at 3.07 and 4 at 3.12 Å) and 11 Th (4 at 3.53 and 7 at 3.98 to 4.11 Å). Si has 1 Si at 2.50 Å and 8 Th (2 at 3.07, 4 at 3.12 and 2 at 3.15 Å).", "Formation energy: −0.777 eV per atom, from fcc Th (space group Fm-3m) and Si (space group Fd-3m).", "Magnetism: no moments. No lower state with moments came from a search in r²SCAN.", "r²SCAN had relaxed the crystal to 25.72 Å³ per atom.", "Band gap (HSEsol): none, so it is a metal."]}, "run_times": {"this_calculation": ["The learned potential PET-MAD, first guess at the structure, which DFT may not use (10 atoms): 13 s on 4 vCPUs (AMD EPYC).", "r²SCAN single point, 10 runs (10 atoms): from 5 s (54 k-points) to 60 s (160 k-points, spin-polarised, light settings) on 4 vCPUs, summing to 2.8 min.", "r²SCAN single point, 3 runs (20 atoms, spin-polarised, light settings): from 12 s to 23 s (both of those: 96 k-points) on 16 vCPUs (AMD EPYC), summing to 52 s.", "r²SCAN relaxation (10 atoms, 160 k-points, 5 steps): 5 s on 16 vCPUs (AMD EPYC 9R45).", "HSEsol relaxation (10 atoms, 54 k-points, 5 steps): 5.0 min on 16 vCPUs (Intel Xeon).", "Together these used 1.8 vCPU-hours."]}}